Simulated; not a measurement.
{"formula": "K2GeSe3", "space_group": "P-1", "property": "point defect", "of": {"defect": "Se on Ge's site"}, "method": {"name": "r²SCAN+rVV10 supercell at one k-point, searched from several starting structures in PBEsol, corrected for its size, and set against HSE06's band edges", "program": "VASP 6.6.1, with our DFT code for the band edges and the permittivity, and pydefect 0.10.1 for the correction", "known_error": "This sort of defect wasn't checked systematically, but donors' levels deeper than 0.1 eV were 0.4 eV from measured ones on average, and anion vacancies' 0.6 eV; formation energies were 0.5 eV off for Schottky and Frenkel pairs, nearly all in halides, and a like calculation of neutral oxygen vacancies was 0.8 eV off."}, "notes": ["Charges from +2 to −2 were calculated, in a supercell of 48 atoms whose images lie 11.6 Å apart. There, at one mean-value k-point, away from Γ, VASP relaxed 19 defect structures with PBEsol, and then, with r²SCAN+rVV10, the best at each charge that the defect held. A relaxation stops, often at its first step in the second functional, once it is predicted to gain under 4 meV more in the first or 8 meV in the second, and that gain is counted. One that runs out of steps may have up to 50 meV left. The size correction (after Kumagai and Oba) uses a static permittivity of 6.7 to 8.1 by axis.", "The remaining notes are on the crystal's structure and ground state.", "The gap in r²SCAN+rVV10 is typically 20 to 30% too narrow, by our tests."], "caution": "Some of these results are doubtful; see the notes after them.", "values": {"host_band_gap_eV": 2.67, "stable_charges": [2, 1, 0, -1, -2], "transition_levels": [{"charges": "+2/+1", "above_valence_band_eV": 0.18, "below_conduction_band_eV": 2.49}, {"charges": "+1/0", "above_valence_band_eV": 0.31, "below_conduction_band_eV": 2.35}, {"charges": "0/-1", "above_valence_band_eV": 1.71, "below_conduction_band_eV": 0.95}, {"charges": "-1/-2", "above_valence_band_eV": 2.08, "below_conduction_band_eV": 0.58}], "formation_energy_with_fermi_level_at_valence_band_top_eV": {"+2": 0.56, "+1": 0.74, "0": 1.05, "-1": 2.76, "-2": 4.84}, "formation_energy_with_fermi_level_in_mid_gap_eV": 1.05, "growth_for_these_energies": {"favours_the_defect": "most", "chemical_potentials_from_elements_at_0_K_eV": {"Se": -0.13, "Ge": -1.13}, "in_equilibrium_with": ["solid K₄GeSe₄ from the Materials Project", "solid K₂GeSe₄ from the Materials Project"]}, "opposite_growth": {"chemical_potentials_from_elements_at_0_K_eV": {"Se": -0.5, "Ge": -0.14}, "in_equilibrium_with": ["solid K₄Ge₃Se₈ (structure by analogy)", "solid K₄Ge₂Se₅ (structure by analogy)"], "adds_to_formation_energy_eV": 1.36}, "unpaired_electrons": {"+2": 0, "+1": 1, "0": 0, "-1": 1, "-2": 0}, "capture_of_a_carrier": {"charge_before": -1, "captures": "hole", "zero_phonon_line_eV": 1.71, "relaxation_energy_eV": 0.81, "mean_phonon_energy_meV": 14, "huang_rhys_factor": 56.7, "classical_barrier_to_nonradiative_capture_eV": 0.25, "emission_peak_if_radiative_eV": 0.91, "emission_width_at_300_K_eV": 0.49}}, "structure": {"cell": {"a": 6.811, "b": 7.371, "c": 8.497, "alpha": 74.47, "beta": 72.64, "gamma": 66.77}, "sites": [["K", "2i", 0.1004, 0.2023, 0.1176], ["K", "2i", 0.3563, 0.5368, 0.3146], ["Ge", "2i", 0.3594, 0.0596, 0.6872], ["Se", "2i", 0.1564, 0.3874, 0.716], ["Se", "2i", 0.2761, 0.9552, 0.4705], ["Se", "2i", 0.3708, 0.8132, 0.921]], "relaxed_in": "r²SCAN+rVV10", "starting_structure": "a calculated one from the Materials Project"}, "ground_state": {"method": "r²SCAN+rVV10", "program": "our DFT code", "energy_above_hull_meV_per_atom": 0, "magnetic_order": "none"}, "notes_on_the_results": {"notes": ["Aligned by the mean electrostatic potential, HSE06's valence-band top lies 0.32 eV below r²SCAN+rVV10's, and its conduction-band bottom 0.32 eV above r²SCAN+rVV10's, whose gap is 2.03 eV with the supercell's settings. Unless it is said below, a deep level stays put while those edges move, so its depth changes by that edge's shift.", "At a charge of +2, it has 3 Se at 2.31 to 2.45 Å, where Ge had 4 Se at 2.30 to 2.46 Å (of which 1 Se is now 3.42 Å away), and lies 0.7 Å off the site, and one Se atom has moved 1.2 Å away from the defect's site, and two Se have formed a bond of 2.39 Å. At a charge of +1, with one unpaired electron and 58% of the atoms' spin on two Se, it has 3 Se at 2.32 to 2.46 Å, where Ge had 4 Se at 2.30 to 2.46 Å (of which 1 Se is now 3.02 Å away). At a charge of 0, it has 3 Se at 2.35 to 2.46 Å, where Ge had 4 Se at 2.30 to 2.46 Å (of which 1 Se is now 3.06 Å away), and lies 0.3 Å off the site. At a charge of −1, with one unpaired electron and 74% of the atoms' spin on two Se, it has 2 Se at 2.38 Å, where Ge had 4 Se at 2.30 to 2.46 Å (of which 2 Se are now 3.01 to 3.07 Å away), and lies 0.6 Å off the site. At a charge of −2, it has 3 Se at 2.43 to 2.91 Å, where Ge had 4 Se at 2.30 to 2.46 Å (of which 1 Se is now 3.63 Å away), and lies 0.8 Å off the site.", "At a charge of −1 the defect can capture a hole from the valence-band top, which frees 1.71 eV. The atoms then move, by 5.5 amu^½ Å in mass-weighted distance, and give 0.81 eV to phonons, so the emission peaks at 0.91 eV. Of that relaxation, 0.17 eV is the correction for the cell's size, mostly for the ions' polarisation beyond it. The motion and its forces are only those within the cell. By the forces that set off that motion, the phonons' mean energy is 14 meV, and so the Huang–Rhys factor is 57. That makes the band 0.25 eV wide at half its height in the cold, and 0.49 eV at 300 K. The two states' parabolas cross 0.25 eV up, which is the classical barrier to capture without light. Any error in HSE06's gap passes into these energies. Stiff modes rule the phonons' mean energy, so the Huang–Rhys factor is a lower bound. The hole is taken from its band's edge, though by this method it first traps itself in this crystal, by 0.38 eV, which would lower the zero-phonon line by as much. In our tests in GaN, this method's emission peaks were 0.15 to 0.9 eV too low.", "That near the valence-band top, and at so high a charge, (+2/+1) may not lie in the gap at all, given the error of the correction for the cell's size.", "With the Fermi level less than 0.24 eV below the conduction-band bottom its energy is below zero, so it would form until it had pushed the Fermi level back.", "The level (+2/+1) lies inside r²SCAN's own valence band, and would leave the gap if it moved with that edge to HSE06's. The level (+1/0) lies inside r²SCAN's own valence band, and would leave the gap if it moved with that edge to HSE06's. By this method, the last hole at a charge of +2 and +1 is bound hardly more deeply, if at all, than one that traps itself in the perfect crystal, which gains 0.38 eV with its self-interaction avoided. So it may belong or pass to the host, and those charges may not be stable. The charge +1 is stable by only 0.07 eV, which is within this method's error, so it may not be stable at all. Only the nearest neighbours are listed, so longer bonds may be left out. HSE06 often makes so wide a gap too narrow, by a few tenths of an eV or, in the widest, by over 2 eV, so levels may lie further from one edge or both than is given, and one just inside the true gap may be missed. The edges' error also passes into the formation energies of charged states, and of those with a shallow or localised carrier."]}, "run_times": {"this_property": ["Our DFT code, r²SCAN single point, 2 runs (12 atoms): 11 s (36 k-points) and 33 s (120 k-points) on 4 vCPUs (Intel Xeon 6975P-C).", "Our DFT code, r²SCAN single point with band energies, 2 runs (12 atoms): 13 s (60 k-points, bands at 4 k-points) and 25 s (36 k-points, bands at 106 k-points) on 4 vCPUs.", "Our DFT code, r²SCAN single point with band energies, 2 runs (12 atoms, 36 k-points): 9 s (bands at 45 k-points) and 24 s (bands at 53 k-points) on 16 vCPUs (AMD EPYC).", "Our DFT code, HSE06 single point with band energies (12 atoms, 36 k-points, bands at 3 k-points): 1.9 min on 32 vCPUs (AMD EPYC).", "Our DFT code, r²SCAN DFPT Γ-point phonons, permittivity and Born charges with their ground state (12 atoms, 48 k-points, further k-points of its own for the field's response): 46 s on 16 vCPUs (AMD EPYC).", "pydefect, finite-size charge corrections, 19 runs: 2 to 3 s each on 4 vCPUs (AMD EPYC), summing to 42 s.", "Its runs, timed or not, include those on the perfect crystal, and any on an element, but not those behind its hull of competing phases."]}}